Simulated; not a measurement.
{"formula": "MnNiPd6", "space_group": "P4/mmm", "property": "magnetic ground state among collinear orders", "method": {"name": "r²SCAN", "program": "dft", "known_error": "On metals of V to Ni other than oxides and halides in our tests, it told rightly whether a magnet has a net moment or is an antiferromagnet in 82 of 96, made strong magnets' net moments 14% too large on average, and gave moments to 13 of 22 that have no magnetic order. Its competing phases and elements may have used any of our builds. Put on one zero, their energies agreed within 0.13 meV per atom in nine of ten, but about one magnetic run in fifty ended in another state."}, "notes": ["The moments are spins alone, and a site's is that within a sphere whose radius is about 0.4 of its atom's shortest bond.", "A label such as Pd1 counts that element's sites, in the structure's order.", "Moments that are too large can reverse the polarisation's sign, as they do in iron.", "In our tests r²SCAN made most magnetic metals' net moments too large, a few by over half. A weak moment can be several times too large, and even a large one may not be real."], "caution": "Some of these results are doubtful; see the notes after them.", "structure": {"cell": {"a": 3.867, "c": 7.756}, "sites": [["Mn", "1a", 0, 0, 0], ["Ni", "1b", 0, 0, 0.5], ["Pd", "1c", 0.5, 0.5, 0], ["Pd", "1d", 0.5, 0.5, 0.5], ["Pd", "4i", 0, 0.5, 0.2549]], "relaxed_in": "r²SCAN", "starting_structure": "a calculated one from the Alexandria database"}, "values": {"magnetic_order": "ferromagnetic", "kind_of_order_is_decided_in_this_method": true, "net_moment_μB_per_formula_unit": 7.18, "magnetisation_T": 0.72, "site_moments_μB": {"Mn": 4.17, "Ni": 1.19, "Pd1": 0.3, "Pd2": 0.33, "Pd3": 0.32}, "spin_polarisation_at_fermi_level_percent": -52, "list_of_orders": [{"order": "parallel spins", "energy_meV_per_magnetic_atom": 0}, {"order": "spins opposed in none of the Mn–Mn pairs at 3.87 Å and half at 7.75 Å", "energy_meV_per_magnetic_atom": 6.3}, {"order": "spins opposed in none of the Mn–Mn pairs at 3.87 Å and all at 7.75 Å", "energy_meV_per_magnetic_atom": 8.1}, {"order": "spins opposed in all of the Mn–Mn pairs at 3.87 Å and none at 7.75 Å", "energy_meV_per_magnetic_atom": 17.2}]}, "ground_state": {"method": "r²SCAN", "program": "dft", "energy_above_hull_meV_per_atom": 30}, "notes_on_the_results": {"notes": ["By their coarse meshes of k-points, the list's energies can be several meV off.", "The polarisation is averaged over about 0.1 eV, and is negative since it favours the minority spin.", "This is the lowest state found from ten collinear starts. The list's distances and energies, per Mn or Ni atom, are from rougher runs with fewer k-points, on the structure relaxed from parallel spins. With the two compared states relaxed and with the full k-points, the best other state of short period (spins opposed in none of the pairs at 3.87 Å and all at 7.75 Å) lies 10.0 meV per Mn or Ni atom higher. An order that turns over less often, as with two layers up and two down, or unevenly, as with one spin in four, lies closer to parallel spins, at +7.4 meV per Mn or Ni atom with the full k-points, but isn't counted as the best other state. The list leaves out further states, from +27 up.", "In its magnetic order, a distortion shifts atoms by up to 0.02 Å, which is averaged out in the structure that is given.", "The search for the ground state has two passes, and its times and messages cover both. That descent is used where it ends clearly lower. The competing phases had no such descent, so a magnetic one may have a lower state too, which would raise the crystal against it. Other runs, those with parallel spins too, may have ended in higher fillings of the orbitals with no warning, so the differences between the magnetic orders can be off either way.", "The filling of the orbitals can lower the symmetry, and so split sites and k-points that would be equivalent. The space group, polarity and names of k-points here are those of the structure with any slight distortion averaged out. To within 0.01 Å, the relaxed atoms themselves have the space group P2/m."]}}